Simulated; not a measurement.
{"formula": "Pa2OF8", "space_group": "C2/m", "property": "spin–orbit splittings at the band edges", "method": {"name": "r²SCAN with spin–orbit coupling", "program": "dft", "known_error": "In our tests on 11 semiconductors with no atom heavier than tellurium, r²SCAN's split-off energies were typically 5% under the measured ones (in Carrier and Wei, arXiv:cond-mat/0403409), while its gaps are usually too narrow, and its spin splittings have had only one test against measurement (Sakano et al., arXiv:1205.3005)."}, "notes": ["The bands, and so the gap, were made self-consistent with spin–orbit coupling, with no atom moved.", "The crystal has an inversion, which with time reversal keeps every level twofold, so no band's spins are split.", "Coordinates of k are in the reciprocal axes of the conventional cell.", "The remaining notes are on the crystal's structure and ground state.", "Few compounds of Pa have been made, so a missing competing phase is likelier than usual.", "Where empty 5f levels set the gap, that in r²SCAN can be far narrower than a hybrid functional's, and we haven't tested it against measurement.", "With spin–orbit coupling a gap in r²SCAN is usually too narrow, so it needn't be nearer the real one than the gap without."], "values": {"r²SCAN_gap_without_the_coupling_eV": 3.93, "r²SCAN_gap_with_the_coupling_eV": 3.67, "valence_top_at": "zone-boundary point k = (0.5, 0.5, −0.5)", "conduction_bottom_at": "near k = (0.25, 0.03, 0.28)", "valence_spin_splitting_meV": 0, "valence_spin_splitting_coefficient_α_eV_Å": 0, "conduction_spin_splitting_meV": 0, "conduction_spin_splitting_coefficient_α_eV_Å": 0}, "structure": {"cell": {"a": 9.861, "b": 7.646, "c": 4.488, "beta": 92.43}, "sites": [["Pa", "4i", 0.2097, 0, 0.0524], ["O", "2a", 0, 0, 0], ["F", "4i", 0.1626, 0, 0.5455], ["F", "4i", 0.3968, 0, 0.2524], ["F", "8j", 0.1712, 0.2781, 0.1933]], "relaxed_in": "r²SCAN", "starting_structure": "a calculated one from the Alexandria database"}, "ground_state": {"method": "r²SCAN", "program": "dft", "energy_above_hull_meV_per_atom": 24, "magnetic_order": "none"}, "notes_on_the_results": {"notes": ["Without the coupling, the valence edge at the zone-boundary point k = (0, 0, 0.5) has three levels within 642 meV. With it, the second pair of levels there lies 270 meV lower than the first, and the third 779 meV lower. The closest fit to one threefold level has a split-off energy of 415 meV. That doesn't count as a value, since levels so far apart may be unrelated, and fit by chance.", "Without the coupling, the conduction edge isn't a threefold level that lies clear of the other bands, so it gets no split-off energy."]}, "run_times": {"this_property": ["r²SCAN+SOC single point with band energies (11 atoms, 54 k-points, with a search for the band edges over many further k-points): 14 s on 16 vCPUs (Intel Xeon)."]}}